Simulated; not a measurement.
{"property": "capture of carriers at a defect's level", "host": "α-Al₂O₃", "formula": "Al2O3", "space_group": "R-3c", "defect": "P on a site of Al", "symbol": "P_Al", "level": "(-1/-2)", "series": ["Capture at the levels of P_Al in α-Al₂O₃", "Capture at the (-1/-2) level of P_Al in α-Al₂O₃, alone and with a neighbouring defect", "Capture at the (-1/-2) level of defects on a site of Al in α-Al₂O₃", "Capture at the (-1/-2) level of P on a cation's site, in several hosts"], "method": "Every value is calculated by DFT, and not measured, in our plane-wave PAW DFT code. Each is under its method's name: the screened hybrid HSE06; DD-r²SCAN, which is r²SCAN with a share of 1/ε∞ = 0.322 of unscreened exact exchange; the middle-range hybrid HISS; or plain r²SCAN, whose gap is too narrow. The cell has 190 sites, on r²SCAN's lattice, with one mean-value k-point and smooth cutoffs centred on 510 eV (HSE06 and HISS) and 540 eV (DD-r²SCAN and r²SCAN). Each charge's start came from a search of many sites, shapes and spins in r²SCAN and HSE06. HSE06 relaxed those starts. To find two states that a downhill path joins, one charge's structure is then given the other charge and relaxed. Each method relaxed both states at those spins, and followed each along the line through the minima, with closed shells kept unpolarised. Lower electronic states were searched for at both minima's structures, and not at the other points. The points take a looser SCF tolerance than the default, which moved a test's energy by under 0.2 meV. Where the carrier leaves its orbital on the defect, the difference of the two curves is extended as a straight line. Levels have Kumagai and Oba's correction (Phys. Rev. B 89, 195205), and count from that method's own band edges. The ions beyond the cell are added, as a second vibration that a point charge displaces, to the relaxation energies, Huang–Rhys factors, light, barriers and cross-sections. Cross-sections follow Alkauskas, Yan and Van de Walle (Phys. Rev. B 90, 075202), on each method's anharmonic curves. All take HSE06's electron–phonon coupling with the bands within 26 meV of the edge, uncorrected for the cell's charge, and a point charge's Sommerfeld factor at HSE06's harmonic mean mass. That analysis is by our own code. There is no spin–orbit coupling, dispersion term, vibrational entropy or narrowing of the gap by vibrations.", "lab_check": {"result": "This kind missed most of the marks that were set before it was compared with measurements. Only its levels passed. The figures are HSE06's, mostly for Si, Ge and GaN, and no gate oxide or silicon nitride was checked.", "levels": "Passed in HSE06 and DD-r²SCAN, and missed in the other two. 55 of 57 were found, and missed by 0.13 eV on average (10% of the gap), and by up to 0.67. DD-r²SCAN's missed by 0.13, HISS's by 0.18 and r²SCAN's by 0.28. Differences within a host missed by 0.14 eV, which is 90% of their mean size, though those over 0.2 eV had the right sign in 93% of pairs. The only three in oxides (Ga₂O₃ and ZnO) were all about 0.4 eV too shallow (34 to 71% of their depth). HSE06's gaps of GaN and AlN are 8% too narrow, and the other hybrids' 5 to 16% too wide. Oxides' gaps may be further off.", "relaxation_energies": "Missed. 20 were too large by 0.17 eV on average (53% of the measured mean), as an offset and not a factor, and the other hybrids' were larger still. In GaN about 0.07 eV of that comes from how the measured ones are defined. Changes within a host were good to 28%, and those over 0.1 eV had the right sign in 96% of pairs. Ten phonon energies were 37% too low, largely as they leave out the ions beyond the cell.", "light": "Missed. All 16 energies were too low, by 0.45 eV on average (17%; DD-r²SCAN's missed by 12% and HISS's by 11%) and by up to 1.3 in ZnO, though changes over 0.2 eV within a host all had the right sign. Ten widths in GaN were within 11% on average, but their order was unreliable.", "cross_sections": "Missed badly. 30 of 44 got a value. The 16 that release under three times their relaxation energy were off by a median factor of 10, and by up to 10⁵. The other 14 were off by a median factor of about 6,000, and by up to 10¹⁰ or more, nearly all too low, as were all 7 at attractive centres.", "barriers": "Missed. The cross-sections' own had a value for only 11, which missed by 0.02 eV on average, or as much as their size. Of the 16 classical barriers on the curves, 8 were under 0.1 eV, and the rest were 0.12 to 2.3 eV. So a high barrier or a small cross-section here doesn't show that the real capture is slow."}, "known_error": "A random sample, of 69 levels of 25 defects, was repeated in HSE06 in a cell about twice as large, at one k-point. In gaps over 2 eV the levels moved by 0.3% of the gap on average, the relaxation energies by 1.5% of their mean and the barriers by 5% of theirs. In narrower gaps those were 1.3%, 7% and 27%, the last mostly in a few cases. Cross-sections typically moved under twofold, but at worst by over 10⁵ (in Ge). By the later, fuller set of those repeats, about one in nine distances between the minima, and one in seven Huang–Rhys factors, moved by 10% or more. Searching 26 crossings in all coordinates changed their barriers by about 20% of their mean, and lowered 5 by over 0.1 eV. In a small cell, VASP's HSE06 repeated 172 sums of the two relaxation energies to 0.3% of their mean in the wider gaps, and to 0.5% in the narrower. In one more it ended in another electronic state, and was 55% higher. A barrier that rests on an extended curve is rough. Searching 47 defects again, with three times the random moves, found a state that was over 0.1 eV lower at 5 of their 154 stable charges (3%), all in oxides.", "definitions": "Q is the mass-weighted distance along the straight line from the higher charge's minimum (x = 0) to the lower's (x = 1). A charge's relaxation energy is its energy at the other's structure above its own minimum. Its phonon energy is from the cell's curvature along Q about that minimum, and its Huang–Rhys factor counts the phonons in its relaxation. A barrier on the curves is the least classical energy at which the two states meet, with the carrier at its band's edge. Tunnelling or a crossing off the line can make a real activation energy far lower, and a repulsive centre's field adds to it. Marcus's is (released − λ)²/4λ, for the mean relaxation energy λ, where the two are within twofold. A capture is inverted if it releases more than the final charge's relaxation energy. Light's energies are vertical ones, between the level and that band's edge. They're given where they lie in the gap and both charges keep the carrier on the defect, and don't show that it glows. A width is at half height, for a Gaussian. It takes one vibration along the line for all those in the cell, and so is narrower than they would give wherever soft and stiff ones both take part. A cross-section is for direct capture by many phonons alone, into one final structure, and is the coefficient over √(3kT/m), with the density-of-states mass. It leaves out capture through excited or hydrogen-like states, other vibrations, Auger capture and light, so a real one can be far larger. The carrier is taken to be in its band, though many oxides trap holes by themselves. A host's atom between the sites, with an empty site beside it, has sometimes just swung aside by about 1 Å, with its bonds whole. A small v is a vacancy.", "band_gap_eV": {"HSE06": 8.11, "DD-r²SCAN": 10.15, "HISS": 9.45, "r²SCAN": 7.15}, "level_above_valence_band_eV": {"HSE06": 6.15, "DD-r²SCAN": 7.32, "HISS": 6.85, "r²SCAN": 5.45}, "distance_between_the_minima_u½Å": {"HSE06": 3.11, "DD-r²SCAN": 3.75, "HISS": 3.76, "r²SCAN": 3.13}, "longest_move_of_an_atom_Å": {"HSE06": 0.47, "DD-r²SCAN": 0.53, "HISS": 0.53, "r²SCAN": 0.47}, "part_of_each_relaxation_energy_from_ions_beyond_the_cell_eV": 0.39, "states": [{"charge": -1, "net_spin_μB": 1, "structure_in_HSE06": "One P lies 0.63 Å from a 6-fold site of Al, with 3 O at 1.88 to 1.91 Å.", "relaxation_energy_eV": {"HSE06": 1.85, "DD-r²SCAN": 2.11, "HISS": 2.14, "r²SCAN": 1.8}, "phonon_energy_meV": {"HSE06": 44, "DD-r²SCAN": 43, "HISS": 43, "r²SCAN": 44}, "Huang_Rhys_factor": {"HSE06": 37.0, "DD-r²SCAN": 44.0, "HISS": 44.0, "r²SCAN": 36.0}}, {"charge": -2, "net_spin_μB": 0, "structure_in_HSE06": "One P lies 0.84 Å from a 6-fold site of Al, with 3 O at 1.93 Å and 1 Al at 2.50 Å.", "relaxation_energy_eV": {"HSE06": 1.67, "DD-r²SCAN": 1.83, "HISS": 1.83, "r²SCAN": 1.68}, "phonon_energy_meV": {"HSE06": 42, "DD-r²SCAN": 38, "HISS": 38, "r²SCAN": 42}, "Huang_Rhys_factor": {"HSE06": 34.0, "DD-r²SCAN": 41.0, "HISS": 41.0, "r²SCAN": 34.0}}], "electron_capture": {"reaction": "P_Al(-1) + e⁻ → P_Al(-2)", "centre": "repulsive", "energy_released_eV": {"HSE06": 1.97, "DD-r²SCAN": 2.83, "HISS": 2.59, "r²SCAN": 1.7}, "barrier_on_the_curves_eV": {"HSE06": 0.02, "r²SCAN": 0.0}, "Marcus's_barrier_eV": {"HSE06": 0.01, "DD-r²SCAN": 0.09, "HISS": 0.05, "r²SCAN": 0.0}, "emitted_light_eV": {"HSE06": 0.3, "DD-r²SCAN": 1.0, "HISS": 0.77}, "its_width_at_0_K_eV": {"DD-r²SCAN": 0.63}, "absorbed_light_that_frees_the_carrier_eV": {"HSE06": 3.82, "DD-r²SCAN": 4.94, "HISS": 4.73, "r²SCAN": 3.49}, "direct_multiphonon_cross_section_at_300_K_cm²": {"HSE06": 3.9e-18, "DD-r²SCAN": 7.4e-20, "HISS": 4.7e-19, "r²SCAN": 6.5e-18}, "its_range_among_the_hybrids_in_decades": 1.7, "in_HSE06": {"coupling_eV_per_u½Å": 0.0074, "coupling_taken_at": "P_Al(-2)", "Sommerfeld_factor_at_300_K": 0.011, "coefficient_at_300_K_cm³_per_s": 7.3e-11, "cross_section_cm²": {"150 K": 1e-18, "450 K": 7e-18}, "its_activation_energy_near_300_K_eV": 0.04}}, "hole_capture": {"reaction": "P_Al(-2) + h⁺ → P_Al(-1)", "centre": "attractive", "energy_released_eV": {"HSE06": 6.15, "DD-r²SCAN": 7.32, "HISS": 6.85, "r²SCAN": 5.45}, "barrier_on_the_curves_eV": {"HSE06": "over 2.5", "DD-r²SCAN": "over 2.5", "HISS": "over 2.5", "r²SCAN": "over 2.5"}, "Marcus's_barrier_eV": {"HSE06": "over 2.5", "DD-r²SCAN": "over 2.5", "HISS": "over 2.5", "r²SCAN": 1.99}, "emitted_light_eV": {"HSE06": 4.3, "DD-r²SCAN": 5.21, "HISS": 4.71, "r²SCAN": 3.66}, "its_width_at_0_K_eV": {"HSE06": 0.64, "DD-r²SCAN": 0.61, "HISS": 0.62, "r²SCAN": 0.62}, "absorbed_light_that_frees_the_carrier_eV": {"HSE06": 7.81, "DD-r²SCAN": 9.15, "HISS": 8.68, "r²SCAN": 7.13}, "doubts_on_the_cross_section": "In HSE06 the capture releases over three times its relaxation energy, where one vibration gives far too little, and other routes usually take over. An attractive centre often captures much faster through its hydrogen-like states.", "direct_multiphonon_cross_section_at_300_K_cm²": {"HSE06": "under 1e-24", "DD-r²SCAN": "under 1e-24", "HISS": "under 1e-24", "r²SCAN": "under 1e-24"}, "in_HSE06": {"coupling_eV_per_u½Å": 0.0059, "coupling_taken_at": "P_Al(-1)", "Sommerfeld_factor_at_300_K": 31.0}}, "agreement_between_methods": {"the_level_lies": {"in the gap's upper half": "HSE06, DD-r²SCAN, HISS and r²SCAN"}, "the_lower_barrier_on_the_curves_is": {"the electron's": "HSE06, DD-r²SCAN, HISS and r²SCAN"}, "the_electron's_capture_is": {"inverted": "HSE06, DD-r²SCAN, HISS and r²SCAN"}, "the_hole's_capture_is": {"inverted": "HSE06, DD-r²SCAN, HISS and r²SCAN"}, "range_of_λ_among_the_hybrids_as_percent_of_its_mean": 12}, "atoms_in_HSE06": {"orbital_that_takes_the_carrier": "By Löwdin's projections at x = 0.5 and one k-point, which can make like atoms differ, it has 71% on P1 (mostly p), and 0% on the half of the atoms that is furthest from the defect.", "bonds_and_near_distances_that_change_most_Å_from_-1_to_-2": ["O6–Al1 1.982 → 2.348", "Al1–O4 1.982 → 2.347", "Al1–O5 1.982 → 2.347", "Al2–O4 1.969 → 1.907", "Al2–O5 1.969 → 1.907", "O6–Al2 1.969 → 1.907"], "columns": "atom | place at x = 0, in Å from the defect's middle | move to x = 1, in Å | moments at x = 0 and 1, in μB | Bader charges likewise", "nearest_atoms": ["P1 | 0.00 0.00 0.00 | 0.00 0.00 0.21 | 0.60 0.00 | 1.31 0.61", "O1 | 1.86 -0.11 0.24 | 0.06 0.00 0.03 | 0.04 0.00 | -1.62 -1.63", "O2 | -1.03 -1.56 0.23 | -0.03 -0.04 0.03 | 0.04 0.00 | -1.62 -1.63", "O3 | -0.84 1.69 0.23 | -0.02 0.04 0.03 | 0.04 0.00 | -1.61 -1.63", "Al1 | 0.00 0.01 3.18 | 0.00 0.00 -0.47 | 0.03 0.00 | 2.59 2.55", "O4 | 1.45 0.00 4.53 | 0.03 -0.01 0.00 | 0.00 0.00 | -1.73 -1.72", "O5 | -0.73 -1.25 4.53 | -0.02 -0.02 0.00 | 0.00 0.00 | -1.73 -1.72", "O6 | -0.73 1.27 4.53 | -0.01 0.03 0.00 | 0.00 0.00 | -1.73 -1.72", "Al2 | 0.00 0.01 5.85 | 0.00 0.00 -0.13 | 0.00 0.00 | 2.59 2.59"]}, "curves_in_HSE06": {"columns": "x | Q in u½Å | the cell's energy in eV above its own minimum, of P_Al(-1) | of P_Al(-2). Brackets mark a point that the curve leaves out, as one charge's electrons are changing their state there or before it, and a dash one that wasn't obtained.", "points": ["-0.93 | -2.89 | 2.622 | (5.621)", "-0.71 | -2.20 | 1.423 | 4.146", "-0.49 | -1.51 | 0.625 | 2.977", "-0.27 | -0.84 | 0.182 | 2.095", "0.00 | 0.00 | 0.000 | 1.273", "0.25 | 0.78 | 0.125 | 0.740", "0.50 | 1.55 | 0.449 | 0.359", "0.75 | 2.33 | 0.903 | 0.103", "1.00 | 3.11 | 1.453 | 0.000", "1.30 | 4.06 | 2.330 | 0.230", "1.47 | 4.58 | 3.031 | 0.646", "1.66 | 5.15 | 4.095 | 1.456", "1.82 | 5.67 | 5.496 | 2.666"]}, "host_crystal": {"primitive_cell_Å": ["-4.7596 0.0000 0.0000", "2.3798 -4.1219 0.0000", "-2.3798 1.3740 4.3321"], "supercell_matrix": [[-2, -3, -1], [0, 2, -1], [3, 0, -1]], "nearest_image_Å": 12.7, "means_over_directions_in_r²SCAN": {"optical_permittivity": 3.1, "static_permittivity": 10.1, "mean_longitudinal_optical_phonon_meV": 108}, "masses_of_one_band_and_valley_in_HSE06": {"electron": {"density_of_states": 0.38, "harmonic_mean": 0.38}, "hole": {"density_of_states": 2.1, "harmonic_mean": 0.9}}}, "run_times": ["HSE06 relaxation and search for lower electronic states in our DFT code, 3 runs (190 atoms): 17 to 23 s each on one H200.", "HSE06 in our DFT code: both charges' relaxations, the points of both curves, and the searches for lower electronic states (190 atoms): 123 s on one H200.", "HSE06 relaxation of the perfect supercell, and band edges in the primitive cell, in our DFT code (190 atoms): 22 s on one H200.", "HSE06 electron–phonon couplings with the band edges in our DFT code (190 atoms): 91 s on one H200.", "DD-r²SCAN in our DFT code: both charges' relaxations, the points of both curves, and the searches for lower electronic states (190 atoms): 189 s on one H200.", "DD-r²SCAN relaxation of the perfect supercell, and band edges in the primitive cell, in our DFT code (190 atoms): 14 s on one H200.", "HISS in our DFT code: both charges' relaxations, the points of both curves, and the searches for lower electronic states (190 atoms): 208 s on one H200.", "HISS relaxation of the perfect supercell, and band edges in the primitive cell, in our DFT code (190 atoms): 28 s on one H200.", "r²SCAN in our DFT code: both charges' relaxations, the points of both curves, and the searches for lower electronic states (190 atoms): 844 s on 32 vCPUs (Intel Xeon).", "r²SCAN relaxation of the perfect supercell, and band edges in the primitive cell, in our DFT code (190 atoms): 12 s on 32 vCPUs (AMD EPYC)."]}